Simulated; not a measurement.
{"film": "amorphous In–Ga–Zn oxide (In:Ga:Zn = 2:1:3)", "defect": "one H in an oxygen vacancy", "method": "Plane-wave PAW DFT in VASP 6.6.1, with the potentials In_d, Ga_d_GW, Zn, O and H, at 450 eV, in a periodic amorphous cell of about 72 metal atoms, made self-consistent at the one k-point (¼, ¼, ¼). Each run begins with a rough one in PBEsol, which in a charged cell gives a BRMIX warning, as it starts from neutral atoms. Every run is a single point at a structure that r²SCAN relaxed in our DFT code, in a cell that a learned potential had quenched. A defect's structure is a minimum from a search about one site. It needn't be the lowest there, nor its charge the stable one. The cell has one defect for about 100 O, and a uniform background cancels any charge. Its O are matched to the perfect film's by the least movement, which also names any vacant site, and a distance from the defect is from the nearest of that site and its H. r²SCAN and LAK are meta-GGAs, and HSE06 is a screened hybrid. A quadrupole coupling, as NMR sees it, is C_Q = eQV_zz/h, where V_zz is the largest principal value in size of the electric field gradient at the nucleus, with the atoms at rest and no spin. η is that tensor's asymmetry, from 0 to 1, and near 1 the sign of C_Q means little. Q is 2.85783 for ²H, −25.58 for ¹⁷O, 772 for ¹¹⁵In, 107 for ⁷¹Ga and 122 for ⁶⁷Zn, in mb (Pyykkö, Mol. Phys. 116, 1328, 2018), the last good to 8%. The cores are frozen, so their polarisation is left out. The atoms described are any H, any hydroxyl's O, the nearest metal to any H on metal and, where electrons are trapped, the nearby metal or pair of metals whose spheres gain most s electrons in r²SCAN. Beside an H, those must also match the metals that hold the electrons in our DFT code. If that leaves no O or no metal, the most changed one is added, which is that within 4 Å whose 1s level the defect moves most, up or down. In, Ga and Zn count as bonded to O within 2.65, 2.35 and 2.5 Å, and to H within 2.45, 2.2 and 2.25, and H to O within 1.3.", "film's_making": "The film is modelled by 7 cubic, periodic and stoichiometric cells of 162 atoms, with no surface and no hydrogen of their own. A learned potential cooled each from a melt, at 10 K/ps from 1,900 to 700 K, at no pressure. 3 more of this film's cells were dropped for beginning to crystallise. r²SCAN relaxed the cells to zero pressure, though a cube keeps a shear stress of about 1 GPa, and aged them: it put a vacancy (neutral, and +2) or a proton at each O, or a hydride beside each metal atom, relaxed, undid that and relaxed again, and kept any form that was over 0.04 eV lower with no O–O or metal–metal bond. A wider search can still find lower ones. A sputtered or ALD film isn't made so, and its structure may differ.", "known_errors": "Against PySCF's r²SCAN with all electrons in 11 small molecules, the gradients at In, Ga and Zn were on average 10 to 12% too small with the usual potentials, and 2 to 4% with semicore ones, which free the next s and p shells. With either they were about 4% too small at O, and 3% too large at H. In four cells of amorphous InGaZnO₄, semicore potentials raised In's by 10%, Ga's by 9% and Zn's by 4%. No value here is corrected for that. In five defects' cells with the usual potentials, a cutoff of 600 eV or four k-points moved an element's in r²SCAN by under 1% on average. No larger cell was tried, and no second code has repeated a film.", "lab_check": "Against seven measured couplings of Zn, Ga and O in crystalline oxides and hydroxides, r²SCAN's median miss was 20%, which misses our bar of 15%, LAK's 20% and HSE06's 18%. r²SCAN's were 20 to 26% too small at three Ga, 43% at the one Zn, and up to 17% too large at three O. With semicore potentials, which we tried afterwards, its median miss was 18%. We found none at In or H, or in a film.", "series": "Quadrupole couplings: single H atoms in oxygen vacancies in amorphous In–Ga–Zn oxide (In:Ga:Zn = 2:1:3)", "cell": {"name": "cell 5, site 106", "atoms_with_no_defect": "In24 Ga12 Zn36 O90", "side_Å": 12.71, "film's_density_g/cm³": 6.06}, "charge": "−1", "hydrogen_is": "H on metal", "metals_about_the_vacant_site_in_the_perfect_film": "In2GaZn", "atoms_within_4_Å_of_the_defect_or_described_below,_by_their_numbers_in_this_cell,_xyz_in_Å": "the vacant site: -0.14 0.09 -0.07; H 161: 0.00 0.00 0.00; In 18: 0.26 -1.86 0.13; In 22: 0.73 2.01 0.53; Zn 44: -2.43 -0.11 0.98; O 97: 1.60 0.82 2.10; O 85: 2.38 -1.41 -0.39; O 144: -0.07 2.60 -1.37; O 146: -1.73 -2.01 1.08; O 115: -1.82 -0.10 -2.48; O 112: -2.93 1.24 -0.17; O 133: -1.18 0.20 2.77; Ga 26: -0.82 1.41 -2.70; O 106: 1.12 -1.83 2.16; Zn 42: 1.81 -0.98 -2.28; Zn 48: 2.69 -0.76 1.38; Ga 32: 0.54 -0.28 3.09; O 131: 0.30 -2.32 -2.20; O 156: 0.98 0.64 -3.04; O 122: 2.48 1.88 -0.84; O 155: -0.89 3.03 1.44; Zn 47: -2.47 3.05 0.20; Zn 43: -3.63 0.46 -1.80; O 145: -0.06 -3.93 0.11; Zn 45: -1.53 2.17 3.05; In 10: -1.54 3.52 -4.22", "about_this_form": ["Its H is bonded as at charge +1, and metals nearby trap the two further electrons. Except in Ga-rich films with no In, such forms nearly always lie over their site's form at +1 in HSE06, even with the Fermi level at the conduction edge."], "nuclei": [{"nucleus": "²H of atom 161", "is": "an H on metal", "neighbours_(and_how_many_O_each_metal_has)": "In at 1.88 Å (5 O), In at 2.20 Å (5 O); nearest O at 2.76 and 2.79 Å", "C_Q_MHz": {"r²SCAN": 0.046, "LAK": 0.048, "HSE06": 0.047}, "η": {"r²SCAN": 0.07, "LAK": 0.07, "HSE06": 0.07}}, {"nucleus": "¹⁷O of atom 112", "is": "the most changed O within 4 Å", "neighbours_(and_how_many_O_each_metal_has)": "Zn at 1.85 Å (4 O), Zn at 1.91 Å (4 O), Zn at 1.94 Å (4 O)", "from_the_defect_Å": 3.01, "in_the_perfect_film": "Zn at 1.94 Å (5 O), Zn at 1.95 Å (4 O), Zn at 1.98 Å (4 O), Ga at 2.24 Å (5 O)", "moved_from_there_Å": 0.45, "in_the_perfect_film_in_r²SCAN": {"C_Q_MHz": 2.73, "η": 0.07}, "C_Q_MHz": {"r²SCAN": 5.86, "LAK": 5.48, "HSE06": 5.98}, "η": {"r²SCAN": 0.25, "LAK": 0.28, "HSE06": 0.25}}, {"nucleus": "¹¹⁵In of atom 18", "is": "the nearest metal to an H on metal", "neighbours": "O at 2.09, 2.21, 2.21, 2.23 and 2.37 Å; H at 1.88 Å; nearest metal Zn at 2.95 Å", "from_the_defect_Å": 1.88, "in_the_perfect_film": "O at 2.09, 2.14, 2.18, 2.19, 2.20 and 2.39 Å; nearest metal Zn at 2.95 Å", "moved_from_there_Å": 0.15, "in_the_perfect_film_in_r²SCAN": {"C_Q_MHz": -184, "η": 0.84}, "C_Q_MHz": {"r²SCAN": -260, "LAK": -259, "HSE06": -270}, "η": {"r²SCAN": 0.67, "LAK": 0.67, "HSE06": 0.68}}, {"nucleus": "⁷¹Ga of atom 26", "is": "a metal with a share of the trapped electrons", "neighbours": "O at 1.83, 1.94 and 1.98 Å; nearest metal In at 2.70 Å", "from_the_defect_Å": 3.02, "in_the_perfect_film": "O at 1.81, 1.87, 1.88, 2.09 and 2.24 Å; nearest metal Zn at 2.95 Å", "moved_from_there_Å": 1.17, "s_electrons_gained_in_r²SCAN": 0.11, "in_the_perfect_film_in_r²SCAN": {"C_Q_MHz": -28.6, "η": 0.8}, "C_Q_MHz": {"r²SCAN": 25.6, "LAK": 26.6, "HSE06": 26.4}, "η": {"r²SCAN": 0.82, "LAK": 0.76, "HSE06": 0.83}}, {"nucleus": "¹¹⁵In of atom 10", "is": "a metal with a share of the trapped electrons", "neighbours": "O at 2.16, 2.20, 2.25 and 2.29 Å; nearest metal Ga at 2.70 Å", "from_the_defect_Å": 5.56, "in_the_perfect_film": "O at 2.04, 2.10, 2.10 and 2.12 Å; nearest metal Zn at 2.99 Å", "moved_from_there_Å": 0.52, "s_electrons_gained_in_r²SCAN": 0.08, "in_the_perfect_film_in_r²SCAN": {"C_Q_MHz": -275, "η": 0.97}, "C_Q_MHz": {"r²SCAN": 235, "LAK": -243, "HSE06": 251}, "η": {"r²SCAN": 0.96, "LAK": 0.99, "HSE06": 0.99}}], "other_atoms_within_4_Å": {"columns": "the atom (and its neighbours), its distance from the defect in Å, C_Q in MHz in the perfect film in r²SCAN, the same here in r²SCAN, LAK and HSE06, and η here in r²SCAN", "rows": ["In 22 (5 O and 1 H, was 6 O) 2.19 114 210 210 225 0.37", "Zn 44 (4 O, was 5 O) 2.53 -23.3 -33.9 -34.2 -35.8 0.45", "O 97 (InGaZn2) 2.76 -1.85 2.10 -2.02 2.18 0.99", "O 85 (In2Zn2) 2.79 2.17 1.97 -1.86 2.11 0.97", "O 144 (In3Ga) 2.83 -3.37 3.12 3.00 3.17 0.93", "O 146 (InGaZn2) 2.86 3.39 3.41 3.22 3.52 0.69", "O 115 (InGaZn) 2.95 4.26 5.43 5.05 5.67 0.45", "O 133 (GaZn3) 3.02 4.15 4.18 3.96 4.30 0.86", "O 106 (InGaZn2) 3.05 1.69 1.68 1.55 1.76 0.84", "Zn 42 (4 O) 3.07 -19.0 -16.6 -16.9 -17.5 0.61", "Zn 48 (4 O) 3.12 30.4 29.8 30.4 30.4 0.81", "Ga 32 (4 O) 3.15 19.1 18.9 19.0 19.7 0.61", "O 131 (In3Zn) 3.21 2.94 2.78 2.56 2.98 0.77", "O 156 (InGaZn2) 3.22 2.40 -3.28 -3.15 -3.34 0.35", "O 122 (In3Zn) 3.22 2.33 2.62 2.55 2.64 0.46", "O 155 (In2Zn2) 3.39 -1.80 -2.28 -2.15 -2.45 0.51", "Zn 47 (4 O) 3.78 21.7 19.5 19.8 20.1 0.81", "Zn 43 (4 O) 3.92 -19.6 -20.6 -20.9 -21.6 0.81", "O 145 (In2Ga, was In3Ga) 3.93 3.22 4.03 3.74 4.24 0.45", "Zn 45 (4 O) 3.99 -13.8 -15.0 -15.3 -15.5 0.13"]}, "run_times": ["r²SCAN ground state, with core levels and field gradients, in VASP, 2 runs (162 atoms): 564 to 600 s each on 16 vCPUs (AMD EPYC).", "LAK ground state, with core levels and field gradients, in VASP (162 atoms): 450 s on 16 vCPUs (AMD EPYC).", "HSE06 ground state, with core levels and field gradients, in VASP (162 atoms): 3,623 s on 16 vCPUs (AMD EPYC)."]}